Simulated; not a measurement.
{"formula": "BaSrAuP", "space_group": "F-43m", "property": "lattice thermal conductivity", "of": {"temperature_K": 600}, "method": {"name": "the phonons' Boltzmann equation with three-phonon, four-phonon and isotope scattering, and wave-like tunnelling between branches, on forces from r²SCAN+rVV10", "program": "The DFT code, phono3py 4.13 and FourPhonon 1.3, with our own scripts for the force constants", "known_error": "In our tests near 300 K, some in PBEsol, crystals that were too anharmonic for this method or had imaginary modes came out at 0.3 to 4 times the measured value."}, "notes": ["Ba and Sr are ordered here on sites with like surroundings, over which a real sample may mix them at random. The conductivity is the ordered model's. Scattering by disorder is left out, so the disordered alloy's may be several times lower, above all where it mixes unlike masses.", "Wavevectors q are in the reciprocal axes of the conventional cell.", "The values leave out spin–orbit coupling."], "caution": "Some of these results are doubtful; see the notes after them.", "values": {"conductivity_W_per_m_K": null}, "structure": {"cell": {"a": 7.657}, "sites": [["Ba", "4a", 0, 0, 0], ["Sr", "4b", 0.5, 0.5, 0.5], ["Au", "4c", 0.25, 0.25, 0.25], ["P", "4d", 0.75, 0.75, 0.75]], "relaxed_in": "r²SCAN+rVV10", "starting_structure": "a calculated one from the Alexandria database"}, "ground_state": {"method": "r²SCAN+rVV10", "program": "dft", "energy_above_hull_meV_per_atom": 67, "magnetic_order": "none"}, "notes_on_the_results": {"notes": ["The conductivity isn't settled, since in displacements as large as thermal motion's at 600 K the cubic forces are 31.8% of the harmonic ones, and we trust force constants of the lattice at rest only up to 30%. The fitted force constants give no imaginary phonon.", "Its phonons' widths are on average 8.9% of their frequencies, where we trust this perturbation theory only up to 8%. The solution itself came to 0.60 W/(m K), as a mean over directions. That and the figures below may be far off, and count as no values. In our tests, crystals that were too anharmonic mostly came out at 0.4 to 0.9 times their measured conductivities, but CuI at 4 times. The force constants were fitted to the forces in 84 randomly displaced supercells, with Born charges found by perturbation theory with r²SCAN.", "The heat capacity is 1.47 MJ/(m³ K). In displacements as large as classical thermal motion's, the cubic forces are 32% of the harmonic ones. The strongest bonds set that figure, which says little of a loosely held atom. Over all the modes, most of which carry little heat, the phonons' widths are on average 8.9% of their frequencies. Four-phonon collisions make 19% of the scattering of those that carry the heat.", "Half of the heat is carried by phonons below 47 cm⁻¹, and nine tenths below 161, in a spectrum that reaches 220. Half is carried by free paths of over 1.4 nm, in modes that hold 4.6% of the heat capacity. Half is carried by phonons that are faster than 1.6 km/s, and half by those that live longer than 1.3 ps. These medians follow whichever modes still carry the heat, so more scattering can raise them.", "By frequency, in steps of 20 cm⁻¹ from zero, the shares of the heat are 23, 25, 3, 16, 11, 8, 3, 0, 3 and 6%, with 1% above 200. By branch, counted from the lowest at each wavevector, the first 6 carry 13, 19, 19, 5, 9 and 10%, and the other 6 together 25%.", "These are the 8 modes with the largest shares of the heat on this mesh of 3,375 wavevectors, each with its number of equivalent wavevectors, its frequency, speed and lifetime, and their joint share: branch 3 at q = (2/15, 0, 0), ×6, 21 cm⁻¹, 3.3 km/s, 23 ps, 6.0%; branch 3 at q = (1/15, 1/15, 1/15), ×8, 16 cm⁻¹, 3.1 km/s, 13 ps, 4.4%; branch 2 at q = (2/15, 2/15, 0), ×12, 18 cm⁻¹, 1.9 km/s, 30 ps, 4.2%; branch 2 at q = (1/15, 1/15, 1/15), ×8, 10 cm⁻¹, 2.0 km/s, 25 ps, 3.4%; branch 1 at q = (1/15, 1/15, 1/15), ×8, 10 cm⁻¹, 2.0 km/s, 25 ps, 3.4%; branch 3 at q = (1/5, 1/15, 1/15), ×24, 32 cm⁻¹, 2.7 km/s, 4.4 ps, 2.3%; branch 3 at q = (2/15, 2/15, 0), ×12, 27 cm⁻¹, 3.0 km/s, 5.8 ps, 1.9%; branch 2 at q = (1/5, 1/15, 1/15), ×24, 18 cm⁻¹, 1.8 km/s, 7.8 ps, 1.7%. The modes nearest Γ also stand for the longer waves that the mesh misses, so their shares, and those of the lowest frequencies, depend on the mesh. The four-phonon rates are sampled at random, so the lifetime and share of a mode that is scattered mostly that way can be far off.", "It would be 20% higher without four-phonon scattering, the same with one isotope of each element, and 1% lower by relaxation times, which treat every collision as resisting the flow. Tunnelling between modes gives 21% of it, or 0.13 W/(m K), which is left out of the shares of the heat above. Our own correction for the longest sound waves, which phono3py's mesh samples poorly, gives 7% of the conductivity. In grains of 100 nm, whose walls scatter every phonon, it is 0.54 W/(m K), or 90% as much. That includes 0.13 W/(m K) of tunnelling, which was calculated again with the walls' scattering added to the modes' widths. Of the heat in those grains, tunnelling aside, half is carried below 70 cm⁻¹ and nine tenths below 167, and the lowest three branches carry 44%. Tunnelling isn't calculated again for the mean values without four-phonon scattering and with one isotope of each element, but is held at 0.13 W/(m K).", "By the fitted force constants, the lowest optical mode at Γ is 71 cm⁻¹, with 57% of its kinetic energy on Au, 23% on Ba and 15% on Sr; and the lowest mode of the waves that double the cell, at L, is 39 cm⁻¹, moving the atoms mostly across the wavevector, with 83% of its kinetic energy on Au and 13% on Ba. Under 40 cm⁻¹ the fit can be off by tens of cm⁻¹, and can hide a weak instability. A mode can be low because its atoms are heavy, so these shares needn't show which atom is held most loosely.", "At 600 K its phonons are strongly damped. Heat then also shifts their frequencies, which is left out, and can change the value by a third or more.", "A separate calculation of its harmonic spectrum, by frozen waves, found no imaginary mode at its own wavevectors.", "The remaining notes are on the crystal's structure and ground state.", "At its size, the gap in r²SCAN+rVV10 is typically 20 to 40% too narrow, by our tests, and can be under half the real one."]}, "run_times": {"this_property": ["Drawing of randomly displaced supercells: 1 s on 4 vCPUs (AMD EPYC).", "r²SCAN+rVV10 single point, 42 runs: from 14 s (16 atoms, 9 k-points) to 52 s (32 atoms, 6 k-points) on 4 vCPUs (Intel Xeon), summing to 21 min.", "r²SCAN+rVV10 single point, 46 runs: from 8 s (20 atoms, 18 k-points) to 60 s (32 atoms, 30 k-points) on 16 vCPUs, summing to 13 min.", "r²SCAN DFPT permittivity and Born charges with their ground state (4 atoms, 6×6×6 k-mesh, 10×10×10 k-mesh for the density and further k-points of its own for the field's response): 1.7 min on 4 vCPUs (Intel Xeon).", "phono3py and FourPhonon, phonon Boltzmann transport with three-phonon scattering and randomly sampled four-phonon processes, after a fit of force constants to given forces (4 atoms, 3,375 three-phonon q-points): 2.0 min on 16 vCPUs (AMD EPYC).", "Together these used 5.6 vCPU-hours."]}}